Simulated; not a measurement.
{"formula": "Sr2ScPuO6", "space_group": "P2_1/c", "property": "band gap", "method": {"name": "HSE06, without phonons or spin–orbit coupling", "program": "dft", "known_error": "We have no test on such magnets, and in our tests on four magnetic dioxides of actinides HSE06 missed the measured gap by 0.3 eV on average."}, "notes": ["Spin–orbit coupling, which is left out, splits a partly filled f shell, and may change this gap markedly.", "Coordinates of k are in the reciprocal axes of the conventional cell.", "The remaining notes are on the crystal's structure and ground state.", "A partly filled 5f shell has several states in r²SCAN, and a calculation can end in one that is up to 0.1 eV per atom above the lowest, with another gap and another ranking of the magnetic orders.", "r²SCAN puts the filled 5f levels of plutonium too high and the empty ones too low, so the real gap may be much wider than r²SCAN's, as it was by 1.5 to 2 eV in our tests of three dioxides.", "r²SCAN can choose the wrong magnetic order, or give one to a crystal that really has none."], "caution": "The crystal's structure or ground state is in some doubt; see the notes after the results.", "structure": {"cell": {"a": 5.83, "b": 5.885, "c": 10.096, "beta": 125.08}, "sites": [["Sr", "4e", 0.2406, 0.0363, 0.7493], ["Sc", "2a", 0, 0, 0], ["Pu", "2d", 0.5, 0, 0.5], ["O", "4e", 0.1683, 0.2131, 0.457], ["O", "4e", 0.2424, 0.7115, 0.456], ["O", "4e", 0.3302, 0.0227, 0.2485]], "relaxed_in": "r²SCAN", "starting_structure": "a calculated one from the Alexandria database"}, "values": {"band_gap_eV": 2.84, "gap_type": "direct", "valence_top_at": "zone-boundary point k = (0.5, 0, 0)", "conduction_bottom_at": "zone-boundary point k = (0.5, 0, 0)", "least_direct_gap_eV": 2.84, "band_gap_with_spin_orbit_eV": null}, "ground_state": {"method": "r²SCAN", "program": "dft", "energy_above_hull_meV_per_atom": 0, "band_gap_eV": 1.26, "band_gap_with_spin_orbit_eV": 1.25, "magnetic_order": "ferromagnetic", "kind_of_order_is_decided_in_this_method": false}, "notes_on_the_results": {"notes": ["Both edges belong to the majority spin.", "HSE06 with spin–orbit coupling isn't set up here for magnets. The change that the coupling makes in r²SCAN would leave a gap of 2.83 eV, but what it does to this partly filled shell there needn't hold in HSE06.", "The remaining notes are on the crystal's structure and ground state.", "The ground state's moments on plutonium are the spins alone, without the orbital moments that spin–orbit coupling brings. The real moments on plutonium, and their order, may be quite different, or they may vanish.", "The magnetic order is undecided, since the lowest states are too close to rank with confidence.", "The gap depends on the order: in r²SCAN and on the same k-points, another state, with opposed spins and no net moment, has a gap that is 0.07 eV wider."]}, "run_times": {"this_property": ["HSE06 single point with band energies, 2 runs (20 atoms, 24 k-points, bands at 8 k-points, spin-polarised): 22 to 53 min each on 16 vCPUs (Intel Xeon).", "PBEsol+U single point, 2 runs (20 atoms, 8 k-points, spin-polarised): 18 to 26 s each on 4 vCPUs (Intel Xeon).", "PBEsol+U search for the lowest filling of the orbitals (20 atoms, 8 k-points, spin-polarised, light settings): 1.9 min on 4 vCPUs (Intel Xeon).", "Together these used 20 vCPU-hours."]}}